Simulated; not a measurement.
{"formula": "Li2MnUCl8", "space_group": "P2/m", "property": "magnetic ground state among collinear orders", "method": {"name": "r²SCAN+U+rVV10 (U = 1.7 eV on Mn)", "program": "dft", "known_error": "On oxides and halides with a U in our tests, it told rightly whether a magnet has a net moment or is an antiferromagnet in 158 of 184, missed measured ordered moments by 0.3 μB on average, and gave an order to 10 of 11 that really have none."}, "notes": ["The moments are spins alone, and a site's is that within a sphere whose radius is about 0.4 of its atom's shortest bond.", "A label such as Cl3 counts that element's sites, in the structure's order.", "The values with spin–orbit coupling rest on a further run, with no atom moved and the spins started along c. All the others leave it out. A small change in an actinide's spin doesn't show that the coupling matters little.", "A partly filled 5f shell has several states in r²SCAN, and a calculation can end in one that is up to 0.1 eV per atom above the lowest, with another gap and another ranking of the magnetic orders. In our tests against measurement, r²SCAN bound uranium's fluorides and chlorides too strongly, by 0.06 to 0.24 eV per atom, and most at its highest valences.", "The moments on uranium are the spins alone, without the orbital moment, which opposes the spin and is usually as large or larger. The real moments on uranium, and their order, may be quite different, or they may vanish.", "r²SCAN puts the filled 5f levels of uranium too high and the empty ones too low, so the real gap may be much wider than r²SCAN's, as it was by 1.5 to 2 eV in our tests of three dioxides.", "With spin–orbit coupling a gap in r²SCAN+U+rVV10 is usually too narrow, so it needn't be nearer the real one than the gap without."], "caution": "Some of these results are doubtful; see the notes after them.", "values": {"magnetic_order": "antiferromagnetic", "kind_of_order_is_decided_in_this_method": false, "net_moment_μB_per_formula_unit": 0.0, "site_moments_μB": {"Mn": [4.44, -4.44], "U": [1.86, -1.86], "Cl3": [0.04, -0.04]}, "with_spin_orbit": {"sizes_of_spin_moments_μB": {"Mn": 4.44, "U": 1.75}}, "without_it_on_the_same_k_points": {"sizes_of_spin_moments_μB": {"Mn": 4.44, "U": 1.86}}, "list_of_orders": [{"order": "the ground state's order (spins opposed in all of the Mn–U pairs at 3.84 Å, all of the Mn–Mn pairs at 5.94 Å and none at 6.18 Å)", "energy_meV_per_magnetic_atom": -0.4}, {"order": "spins opposed in all of the Mn–U pairs at 3.84 Å, all of the Mn–Mn pairs at 5.94 Å and all at 6.18 Å", "energy_meV_per_magnetic_atom": -0.4}, {"order": "spins opposed in all of the Mn–U pairs at 3.84 Å, none of the Mn–Mn pairs at 5.94 Å and all at 6.18 Å", "energy_meV_per_magnetic_atom": -0.4}, {"order": "Mn opposed to U (spins opposed in all of the Mn–U pairs at 3.84 Å, none of the Mn–Mn pairs at 5.94 Å and none at 6.18 Å)", "energy_meV_per_magnetic_atom": -0.1}, {"order": "parallel spins", "energy_meV_per_magnetic_atom": 0}]}, "structure": {"cell": {"a": 5.942, "b": 7.686, "c": 6.176, "beta": 93.35}, "sites": [["Li", "2i", 0, 0.2189, 0], ["Mn", "1g", 0.5, 0, 0.5], ["U", "1h", 0.5, 0.5, 0.5], ["Cl", "2m", 0.2367, 0, 0.1799], ["Cl", "2n", 0.2225, 0.5, 0.161], ["Cl", "4o", 0.2644, 0.2468, 0.6693]], "relaxed_in": "r²SCAN+U+rVV10 (U = 1.7 eV on Mn)", "starting_structure": "a calculated one from the Alexandria database"}, "ground_state": {"method": "r²SCAN+U+rVV10", "program": "dft", "energy_above_hull_meV_per_atom": 49}, "notes_on_the_results": {"notes": ["By their coarse meshes of k-points, the list's energies can be several meV off.", "The lowest orders that were compared lie within 1 meV per magnetic atom of each other, so in this method the crystal would order only below about 10 K, if at all, unless other pairs of spins couple more strongly.", "The magnetic order is undecided, since the lowest states are too close to rank with confidence. One of them has a net moment of 7.0 μB per formula unit, and the values are for another. Spins are opposed in all of the Mn–U pairs at 3.84 Å. The spins form alternating (120) layers, 3.2 Å apart.", "This is the lowest state found from 17 collinear starts. The list's distances and energies, per Mn or U atom, are from rougher runs with fewer k-points, on the structure relaxed from parallel spins. With the full k-points, and relaxed only where that promised a gain, this state lies 0.3 meV per Mn or U atom below parallel spins. Relaxing this order promised next to no gain, so its structure is the one to which the parallel start relaxed. In the rougher runs, an opposed order at −0.1 meV per Mn or U atom has a gap in r²SCAN+U+rVV10 that is 0.06 eV wider than parallel spins'. The list leaves out further states, from −0.4 up."]}}